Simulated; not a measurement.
{"formula": "BAs", "space_group": "F-43m", "property": "point defect", "of": {"defect": "N on As's site"}, "method": {"name": "HSE06 supercell at one k-point, with the atoms relaxed from where r²SCAN left them after a search in PBEsol, and corrected for its size, with r²SCAN's changes of energy in a larger supercell of 128 atoms", "program": "VASP 6.6.1, with our DFT code for the band gap and the permittivities, and pydefect 0.10.1 for the correction", "known_error": "This sort of defect wasn't checked systematically, but donors' levels deeper than 0.1 eV were 0.3 eV from measured ones on average, and anion vacancies' 0.5 eV; those tests had no larger supercell and no relaxation in the hybrid."}, "notes": ["An electron that might trap itself beside it wasn't sought. Only the nearest neighbours are listed, so longer bonds may be left out.", "The remaining notes are on the crystal's structure and ground state.", "The gap in r²SCAN is typically 20 to 30% too narrow, by our tests."], "values": {"host_band_gap_eV": 1.83, "stable_charges": [0], "transition_levels": []}, "structure": {"cell": {"a": 4.784}, "sites": [["B", "4a", 0, 0, 0], ["As", "4c", 0.25, 0.25, 0.25]], "relaxed_in": "r²SCAN", "starting_structure": "a measured one from the Crystallography Open Database"}, "ground_state": {"method": "r²SCAN", "program": "our DFT code", "energy_above_hull_meV_per_atom": 19, "magnetic_order": "none"}, "notes_on_the_results": {"notes": ["Charges from +2 to −2 were calculated, in a supercell of 54 atoms whose images lie 10.1 Å apart. There, at one mean-value k-point, away from Γ, VASP relaxed 14 defect structures with PBEsol, and then, with r²SCAN, the best at each charge that the defect held. A relaxation stops, often at its first step in the second functional, once it is predicted to gain under 4 meV more in the first or 8 meV in the second, and that gain is counted. One that runs out of steps may have up to 50 meV left. The size correction (after Kumagai and Oba) uses a static permittivity of 9.4.", "VASP then relaxed the perfect cell and three of the defect's structures in HSE06, on the same lattice. The perfect cell's atoms hardly moved. The valence-band top is the perfect cell's highest level, moved by r²SCAN's step from its k-point to the true top, and the gap of 1.8 eV is HSE06's by our DFT code.", "With r²SCAN, VASP also relaxed the states that are stable or nearly so in a larger supercell, of 128 atoms whose images lie 13.5 Å apart, and corrected them likewise. That changed their energies by −0.27 eV at 0 and −0.19 eV at −1. HSE06 wasn't run in that cell, and its energies at those charges are given the same changes.", "The defect is neutral at every Fermi level, with no level found in the gap. No positive state was found to be stable in the gap. No negative state was found to be stable in the gap (though the crossing (0/−1) lies only 0.04 eV inside the conduction band).", "Counting from the valence-band top, the study from r²SCAN's energies, in the same gap, has (0/−1) at 1.64 eV.", "At a charge of 0, it has 4 B at 1.71 to 1.75 Å, where As had 4 B at 2.07 Å.", "The defect's own relaxation in HSE06 gained 0.00 eV at 0, 0.01 eV at −1 and 0.00 eV at −2."]}, "run_times": {"this_property": ["Our DFT code, r²SCAN single point (2 atoms, 7×7×7 k-mesh): 3 s on 4 vCPUs (AMD EPYC).", "Our DFT code, HSE06 single point with band energies (2 atoms, 8×8×8 k-mesh, bands at 2 k-points): 8 s on 16 vCPUs (AMD EPYC).", "Our DFT code, r²SCAN single point with band energies (2 atoms, 9×9×9 k-mesh, bands at 4 k-points): 4 s on 4 vCPUs (AMD EPYC).", "Our DFT code, r²SCAN DFPT Γ-point phonons, permittivity and Born charges with their ground state (2 atoms, 7×7×7 k-mesh, 7×7×7 k-mesh for the density and further k-points of its own for the field's response): 9 s on 4 vCPUs (AMD EPYC).", "pydefect, finite-size charge corrections, 18 runs: 2 to 3 s each on 4 vCPUs, summing to 39 s.", "Its runs, timed or not, include those on the perfect crystal, and the semilocal search for the defect's structures."]}}